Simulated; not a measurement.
{"formula": "Fe2O3", "space_group": "Pbcn", "property": "lattice thermal conductivity", "of": {"temperature_K": 600}, "method": {"name": "the phonons' Boltzmann equation with three-phonon, four-phonon and isotope scattering but none by spins, and wave-like tunnelling between branches, on forces from r²SCAN+U", "program": "The DFT code, phono3py 4.13 and FourPhonon 1.3, with our own scripts for the force constants", "known_error": "In our test of r²SCAN near 300 K on 7 crystals with such strongly damped phonons, it was typically a factor of 1.4 from the measured value, and mostly too low. None of those was a metal or a magnet, or held hydrogen."}, "notes": ["The conductivity is a mean over directions, for the perfect lattice as it is at 0 K, whether or not that survives to this temperature.", "The force constants were fitted to the forces in 70 randomly displaced supercells, with Born charges found by perturbation theory with PBEsol+U, on the crystal as relaxed in that, with a U of 3.5 eV on Fe.", "The forces are those of the antiferromagnetic state that was calculated, at 0 K. Heat that the spins carry is left out, and so is their scattering of phonons. That scattering would lower the lattice's part, above all where the spins are disordered. In our test at 300 K, MnF₂, MnO and MnTe, and NiO and Fe₂O₃ with a U, came out at 0.7 to 1.4 times their measured conductivities, but Cr₂O₃ at 3.4 times.", "The strongest bonds set the cubic forces' share, which says little of a loosely held atom.", "The carriers' medians are weighted by the heat that each mode carries, and that of the free path needn't be the product of the other two. These medians follow whichever modes still carry the heat, so more scattering can raise them.", "Branches are counted from the lowest at each wavevector.", "The phonons' mesh has 315 wavevectors, and a listed mode's share of the heat is that of all its equivalent wavevectors together. The modes nearest Γ also stand for the longer waves that the mesh misses, so their shares, and those of the lowest frequencies, depend on the mesh.", "Tunnelling between branches is in the conductivity, and is left out of the shares of the heat and of the medians.", "The grains' walls are taken to scatter every phonon. The values by axis within one grain have the bulk crystal's tunnelling.", "An element's sites are numbered in the order in which the structure lists them.", "The heat capacity and the diffusivity too are the vibrations' alone.", "Wavevectors q are in the reciprocal axes of the conventional cell.", "The remaining notes are on the crystal's structure and ground state.", "A real form can lie above another if it is made at high pressure or temperature. DFT can also misrank two forms, as r²SCAN puts rutile above anatase, and hcp Co above bcc.", "In our tests on oxides, the gap in r²SCAN with a U missed measured ones by 0.5 eV on average, and was about as often too wide as too narrow.", "r²SCAN+U can choose the wrong magnetic order, or give one to a crystal that really has none."], "caution": "Some of these results are doubtful; see the notes after them.", "structure": {"cell": {"a": 7.423, "b": 5.07, "c": 5.241}, "sites": [["Fe", "8d", 0.113, 0.248, 0.0273], ["O", "4c", 0, 0.9527, 0.25], ["O", "8d", 0.1538, 0.3929, 0.4001]], "relaxed_in": "r²SCAN+U (U = 2.5 eV on Fe)", "starting_structure": "a calculated one from the Materials Project"}, "values": {"conductivity_W_per_m_K": 4.5, "conductivity_by_axis_W_per_m_K": {"a": 4.3, "b": 4.8, "c": 4.4}, "isotopically_pure_conductivity_W_per_m_K": 4.5, "conductivity_in_100_nm_grains_W_per_m_K": 3.7, "conductivity_by_axis_within_one_100_nm_grain_W_per_m_K": {"a": 3.6, "b": 3.9, "c": 3.7}, "frequency_below_which_heat_is_carried_in_100_nm_grains_cm-1": {"50%": 98, "90%": 263}, "percent_of_heat_by_the_lowest_three_branches_in_100_nm_grains": 63, "lattice_thermal_diffusivity_mm2_per_s": 1.1, "isochoric_heat_capacity_MJ_per_m3_K": 3.91, "heat_carriers": {"median_free_path_nm": 15, "median_speed_km_per_s": 3.9, "median_lifetime_ps": 3.5, "percent_of_heat_capacity_that_carries_half_the_heat": 0.54}, "frequency_below_which_heat_is_carried_cm-1": {"50%": 88, "90%": 239}, "percent_of_heat_by_frequency_cm-1": {"0 to 50": 18, "50 to 100": 43, "100 to 150": 16, "150 to 200": 8, "200 to 250": 7, "250 to 300": 3, "300 to 350": 2, "over 350": 4}, "percent_of_heat_by_branch": {"1": 20, "2": 29, "3": 22, "4": 3, "5": 3, "6": 2, "7 to 60": 22}, "modes_that_carry_the_most_heat": [{"branch": 3, "at": "q = (0, 1/9, 0)", "equivalent_wavevectors": 2, "frequency_cm-1": 59, "speed_km_per_s": 8.0, "lifetime_ps": 15, "percent_of_heat": 5.2}, {"branch": 2, "at": "q = (0, 1/9, 1/7)", "equivalent_wavevectors": 4, "frequency_cm-1": 52, "speed_km_per_s": 4.4, "lifetime_ps": 16, "percent_of_heat": 3.6}, {"branch": 3, "at": "q = (1/5, 1/9, 0)", "equivalent_wavevectors": 4, "frequency_cm-1": 93, "speed_km_per_s": 7.7, "lifetime_ps": 4.6, "percent_of_heat": 3.3}, {"branch": 2, "at": "q = (1/5, 1/9, 1/7)", "equivalent_wavevectors": 8, "frequency_cm-1": 64, "speed_km_per_s": 4.1, "lifetime_ps": 8.9, "percent_of_heat": 3.3}, {"branch": 1, "at": "q = (1/5, 0, 0)", "equivalent_wavevectors": 2, "frequency_cm-1": 36, "speed_km_per_s": 3.9, "lifetime_ps": 28, "percent_of_heat": 3.3}, {"branch": 2, "at": "q = (0, 0, 1/7)", "equivalent_wavevectors": 2, "frequency_cm-1": 37, "speed_km_per_s": 4.0, "lifetime_ps": 24, "percent_of_heat": 3.0}, {"branch": 3, "at": "q = (0, 0, 1/7)", "equivalent_wavevectors": 2, "frequency_cm-1": 72, "speed_km_per_s": 7.7, "lifetime_ps": 5.7, "percent_of_heat": 2.5}, {"branch": 1, "at": "q = (0, 1/9, 1/7)", "equivalent_wavevectors": 4, "frequency_cm-1": 49, "speed_km_per_s": 4.1, "lifetime_ps": 12, "percent_of_heat": 2.5}], "heat_capacity_weighted_anharmonic_linewidth_percent_of_frequency": 5.2, "cubic_forces_at_classical_thermal_displacements_percent_of_harmonic": 21, "four_phonon_percent_of_heat_carrying_phonons_scattering": 8, "tunnelling_percent_of_conductivity": 22}, "ground_state": {"method": "r²SCAN+U", "program": "dft", "energy_above_hull_meV_per_atom": 58, "magnetic_order": "antiferromagnetic"}, "notes_on_the_results": {"notes": ["The conductivity would be 7% higher without four-phonon scattering, and unchanged in the relaxation-time approximation.", "Our own correction for the longest sound waves, which phono3py's mesh samples poorly, gives 13% of the conductivity.", "Tunnelling isn't calculated again for the mean values without four-phonon scattering, with one isotope of each element and in grains, but is held at 0.99 W/(m K).", "By the fitted force constants, the lowest optical mode at Γ is 130 cm⁻¹, moving the atoms mostly along c, with 75% of its kinetic energy on Fe and 25% on O (15% on O1 and 10% on O2); and the lowest mode of the waves that double the cell, at q = (1/2, 0, 0), is 85 cm⁻¹, moving the atoms mostly along c, with 74% of its kinetic energy on Fe and 26% on O (16% on O2 and 11% on O1).", "At 600 K its phonons are strongly damped. Heat then also shifts their frequencies, which is left out, and can change the value by a third or more.", "A separate calculation of its harmonic spectrum, by frozen waves, found no imaginary mode at its own wavevectors.", "The remaining notes are on the crystal's structure and ground state.", "The crystal lies 58 meV per atom above another structure of this formula, a measured one (COD 2101167) in space group R-3c."]}, "run_times": {"this_property": ["Drawing of randomly displaced supercells: 2 s on 4 vCPUs (AMD EPYC).", "r²SCAN+U single point, 74 runs (spin-polarised): from 14 s (60 atoms, 6 k-points) to 66 s (100 atoms, 2×2×2 k-mesh) on 16 vCPUs (AMD EPYC), summing to 41 min.", "PBEsol+U single point (20 atoms, 75 k-points, spin-polarised): 13 s on 4 vCPUs (AMD EPYC).", "PBEsol+U single point (20 atoms, 200 k-points, spin-polarised): 10 s on 16 vCPUs (AMD EPYC).", "PBEsol+U relaxation (20 atoms, 75 k-points, spin-polarised, 6 steps): 14 s on 16 vCPUs (AMD EPYC).", "PBEsol+U single point with band energies, 3 runs (20 atoms, 200 k-points, spin-polarised): from 16 s (bands at 64 k-points) to 26 s (bands at 135 k-points) on 16 vCPUs (AMD EPYC), summing to 61 s.", "PBEsol+U DFPT permittivity and Born charges with their ground state (20 atoms, 90 k-points, 144-point k-mesh for the field's response in a reduced basis, spin-polarised): 9.5 min on 16 vCPUs (AMD EPYC).", "phono3py and FourPhonon, phonon Boltzmann transport with three-phonon scattering and randomly sampled four-phonon processes, after a fit of force constants to given forces (20 atoms, 315 three-phonon q-points): 5.0 min on 16 vCPUs (AMD EPYC).", "Together these used 15 vCPU-hours."]}}